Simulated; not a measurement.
{"subject": "Diffusion of one Ir adatom on bare Ge(100), with buckled dimers (p(2×2))", "series": ["Adatoms on bare Ge(100), with buckled dimers (p(2×2)), in which the adatom changes", "Ir adatoms on bare faces of compounds and semiconductors, in which the substrate changes"], "substrate": "The cell has Ge₅₆H₁₆ and one adatom, in 11.31 × 11.31 Å at 90°, and is 25.2 Å high. The slab was cut from the bulk crystal, with 7 atomic layers and an H-capped back. The lowest 2 layers and their H are held. Its lattice constants are r²SCAN+rVV10's. The p(2×2) buckling stands in for the real face's closely related c(4×2). The clean slab was relaxed in each semilocal method, also from one random shake, after which it distorted by up to 0.13 Å in PBEsol (which lowers the cell by 0.02 eV). Each method keeps its own lowest structure, and the others' began from r²SCAN+rVV10's.", "method": {"r²SCAN+rVV10": "Plane-wave PAW in the DFT code, with a cutoff of 570 eV (the middle of a smooth one), 2 × 2 k-points shifted off Γ, Gaussian smearing of 0.01 eV extrapolated to zero, and a dipole correction. Spin is collinear, with a free moment. Each site and saddle is converged to 0.03 eV/Å on DFT's own forces, and each saddle's DFT curvature along its path is negative or nearly zero, unless a doubt says otherwise. Forces had an SCF tolerance of 1e-6 eV an atom, which is looser than the default. Each energy had the default, and the program's search for lower electronic states.", "rev-vdW-DF2": "Converged in the same way in the same cell, with a cutoff of 510 eV. Its points began at r²SCAN+rVV10's, and it had no search of its own for other sites or paths.", "PBEsol": "Converged in the same way in the same cell, with a cutoff of 510 eV. Its points began at r²SCAN+rVV10's, and it had no search of its own for other sites or paths.", "HSE06+D3(BJ)": "Single points on r²SCAN+rVV10's structures, at 510 eV, with the search for lower electronic states. D3 has its published weights, under which its coefficients can jump along a path, so the barriers are HSE06's without it. Only each route's highest saddle was repeated.", "search": "The learned potential PET-MAD-S v1.6.0, corrected to this case's 148 r²SCAN+rVV10 points, proposed the structures. From 19 unlike places it found 5 sites and traced 18 paths between sites. Exchange with the surface's atoms isn't covered. Every energy here is DFT's, but which sites a saddle joins, and the stability of each point in other directions, rest on that corrected potential. Routes that stop at a minimum beneath the surface weren't sought.", "left_out": "The energies have no zero-point or thermal part, and no spin–orbit coupling. The cell is neutral, and the surface has no defects but those named."}, "known_errors": ["Against 87 measured barriers on flat faces, mostly of metals, r²SCAN+rVV10's median error is 26% (0.08 eV), more often too high than too low, which misses our mark of 20%. Between cases that share an adatom or a substrate and differ by over 0.1 eV, it has the right order in 169 of 186 pairs, with a mean error of 47% of the mean difference. The measurements have errors too, and those of different laboratories sometimes differ severalfold. Only 9 of them aren't on metals (Ge(001), Si(001), TiO2(110), graphene), and there the median error is 31% (0.09 eV), or 26% in PBEsol.", "Against 26 measured adsorption energies of metal atoms, nearly all on metals, r²SCAN+rVV10's median error is 26% (0.53 eV; always guessing the measured median gives 15%), and it binds too strongly in 21. That misses our mark of 10%.", "A harder search from other starts, begun on another potential, was made for 19 random cases of this sort (4 slower ones, on the less symmetric faces above all, had not ended, and may do worse). It changed 1 of 18 barriers by over 0.03 eV (+0.12 eV), and 3 more had a value in only one of the searches. Rearranged structures are only met by chance, and it met one over 0.1 eV below the usual search's lowest in 4 of those cases. In one its lowest site was 0.1 eV (3%) lower.", "Thicker or wider slabs of this sort weren't tried with an adatom."], "meanings": "An adsorption energy is from the clean slab and the free atom, and is negative where the atom binds. A barrier for hopping is the highest saddle on the lowest route that was found from the adatom's lowest site to a copy of it, less that site's energy. A structure counts as rearranged, and not as a site, if an atom of the slab has left its place, or if the adatom lies over 2 Å below where it would touch the slab from above (by covalent radii).", "doubts": ["Some of these results are doubtful; see the notes after them."], "energies_eV": {"adsorption energy": {"r²SCAN+rVV10": -5.711, "rev-vdW-DF2": -6.073, "PBEsol": -6.509, "HSE06+D3(BJ)": -5.222}, "adsorption energy in the rearranged structure": {"r²SCAN+rVV10": -6.845}}, "not_found": ["The barrier for hopping in the easiest direction isn't given in r²SCAN+rVV10, rev-vdW-DF2, PBEsol and HSE06, as r²SCAN+rVV10's lowest route runs below the site from which it starts, by a DFT point on its path, so the atom may be trapped on the way. That route's top lies 0.97, 1.00, 0.92 and 0.86 eV above the site.", "The barrier for hopping in any other direction isn't given in r²SCAN+rVV10, rev-vdW-DF2, PBEsol and HSE06, as r²SCAN+rVV10's lowest route runs below the site from which it starts, by a DFT point on its path, so the atom may be trapped on the way. That route's top lies 1.26, 1.00, 0.92 and 1.36 eV above the site."], "agreement_between_methods": ["The adsorption energy spans 1.287 eV among these 4 methods, or 22% of their mean size.", "They agree on the sign of each energy that more than one of them gives."], "sites_and_saddles_in_r²SCAN+rVV10": {"lowest site": {"nearest_neighbours_A": "1 Ge at 2.28, 1 Ge at 2.35, 1 Ge at 2.38, 1 Ge at 2.58", "height_over_the_clean_slab's_outermost_atom_A": 0.09, "most_displaced_atom_of_the_slab": "Ge, by 1.05 Å, with its neighbours 1 Ir at 2.58, 2 Ge at 2.60, 1 Ge at 2.64 Å", "adatom's_Bader_charge_e": -0.74, "adatom's_Hirshfeld_moment_muB": 0.02, "cell's_moment_muB": 1.0, "highest_filled_and_lowest_empty_level_at_the_sampled_k_points_from_the_vacuum_eV": {"r²SCAN+rVV10": [-5.0, -4.42], "HSE06+D3(BJ)": [-5.06, -4.2]}, "atoms_around_the_adatom_A": "Ir 0.00 0.00 0.00; Ge -2.21 -0.30 0.46; Ge 0.34 -2.21 -0.73; Ge -0.16 1.36 -1.95; Ge 1.33 2.21 0.06; Ge 3.16 0.42 -0.40; Ge 2.39 -1.48 -1.81; Ge 1.05 -0.13 -3.40; Ge -3.24 -1.49 -1.64"}, "saddle of the hop in the easiest direction, whose barrier isn't given": {"energy_over_the_lowest_site_eV": 0.967, "nearest_neighbours_A": "1 Ge at 2.25, 1 Ge at 2.30, 1 Ge at 2.49", "height_over_the_clean_slab's_outermost_atom_A": 0.4, "most_displaced_atom_of_the_slab": "Ge, by 0.87 Å", "adatom's_Bader_charge_e": -0.61, "adatom's_Hirshfeld_moment_muB": 0.46, "cell's_moment_muB": 1.0, "highest_filled_and_lowest_empty_level_at_the_sampled_k_points_from_the_vacuum_eV": {"r²SCAN+rVV10": [-4.93, -4.46], "HSE06+D3(BJ)": [-4.98, -4.18]}, "adatom's_rough_share_of_the_motion_along_the_path": 0.51, "atoms_around_the_adatom_A": "Ir 0.00 0.00 0.00; Ge 1.67 1.38 -0.56; Ge -0.75 -0.13 -2.17; Ge -1.46 -1.98 -0.37; Ge 3.05 -0.86 -0.22; Ge 0.15 -3.57 -1.29; Ge 0.85 -1.28 -3.60; Ge 2.24 -2.54 -1.97"}, "saddle of the hop in another direction, whose barrier isn't given": {"energy_over_the_lowest_site_eV": 1.262, "nearest_neighbours_A": "1 Ge at 2.40, 1 Ge at 2.42, 1 Ge at 2.44, 1 Ge at 2.47", "height_over_the_clean_slab's_outermost_atom_A": -0.86, "most_displaced_atom_of_the_slab": "Ge, by 1.20 Å, with its neighbours 1 Ir at 2.44, 1 Ge at 2.46, 1 Ge at 2.48, 1 Ge at 2.52 Å", "adatom's_Bader_charge_e": -0.61, "adatom's_Hirshfeld_moment_muB": 0.38, "cell's_moment_muB": 1.0, "highest_filled_and_lowest_empty_level_at_the_sampled_k_points_from_the_vacuum_eV": {"r²SCAN+rVV10": [-4.8, -4.56], "HSE06+D3(BJ)": [-4.85, -4.36]}, "adatom's_rough_share_of_the_motion_along_the_path": 0.37, "atoms_around_the_adatom_A": "Ir 0.00 0.00 0.00; Ge 0.56 -0.10 -2.33; Ge -2.36 0.55 -0.03; Ge -0.33 2.02 -1.31; Ge 2.12 -1.23 -0.32; Ge 0.26 3.07 0.83; Ge 1.33 -3.53 0.13; Ge -3.61 -1.41 -0.89; Ge -0.90 -1.57 -3.64"}, "other site 1": {"energy_over_the_lowest_site_eV": 0.49, "nearest_neighbours_A": "1 Ge at 2.42, 1 Ge at 2.44, 1 Ge at 2.46, 1 Ge at 2.51, 1 Ge at 2.60", "height_over_the_clean_slab's_outermost_atom_A": -0.88, "most_displaced_atom_of_the_slab": "Ge, by 0.79 Å", "adatom's_Bader_charge_e": -0.64, "adatom's_Hirshfeld_moment_muB": 0.23, "cell's_moment_muB": 1.0, "highest_filled_and_lowest_empty_level_at_the_sampled_k_points_from_the_vacuum_eV": {"r²SCAN+rVV10": [-4.85, -4.54]}, "atoms_around_the_adatom_A": "Ir 0.00 0.00 0.00; Ge 0.54 0.64 -2.27; Ge 0.83 -2.27 0.32; Ge 2.34 -0.37 -0.65; Ge -0.77 2.25 -0.81; Ge -2.35 0.81 0.77; Ge -3.58 -0.64 -0.84; Ge -0.86 -0.82 -3.64; Ge -2.26 -2.21 -2.16; Ge -0.85 -3.66 -0.79"}, "rearranged structure": {"energy_over_the_lowest_site_eV": -1.135, "nearest_neighbours_A": "1 Ge at 2.33, 1 Ge at 2.36, 1 Ge at 2.45, 1 Ge at 2.58, 1 Ge at 2.61", "height_over_the_clean_slab's_outermost_atom_A": -1.32, "most_displaced_atom_of_the_slab": "Ge, by 3.68 Å, with its neighbours 1 Ir at 2.58, 1 Ge at 2.59, 1 Ge at 2.68, 1 Ge at 2.70 Å", "adatom's_Bader_charge_e": -0.78, "adatom's_Hirshfeld_moment_muB": 0.01, "cell's_moment_muB": 1.0, "highest_filled_and_lowest_empty_level_at_the_sampled_k_points_from_the_vacuum_eV": {"r²SCAN+rVV10": [-4.8, -4.56]}, "atoms_around_the_adatom_A": "Ir 0.00 0.00 0.00; Ge 2.17 0.66 0.54; Ge -0.06 -2.20 0.86; Ge -0.99 1.26 -1.85; Ge -1.63 1.59 1.22; Ge 1.50 -1.39 -1.62; Ge -2.31 -3.01 -0.17; Ge -2.59 2.85 -0.96; Ge -2.53 -0.17 -3.14; Ge 2.93 -2.94 -0.27"}}, "clean_surface": {"band_edges_on_a_Γ_centred_2x2_mesh_from_the_vacuum_eV": {"r²SCAN+rVV10": [-4.95, -4.65], "HSE06+D3(BJ)": [-5.05, -4.41]}, "the_same_at_the_k_points_of_the_adatom's_runs,_which_can_miss_the_edges": {"r²SCAN+rVV10": [-5.0, -4.58], "HSE06+D3(BJ)": [-5.1, -4.34]}}, "free_atom": {"moment_muB": {"r²SCAN+rVV10": 3.0, "rev-vdW-DF2": 3.0, "PBEsol": 3.0, "HSE06+D3(BJ)": 3.0}}, "notes_on_the_results": {"doubts": ["r²SCAN+rVV10 converged on a lower minimum than the one given, which the search's last paths don't include, so it may have missed a lower site.", "The search met a structure in which the atom has gone beneath the surface, or displaced or reacted with its atoms, and which is 1.14 eV lower in r²SCAN+rVV10. So any barriers are those of a metastable adatom, and the barrier to that structure, which wasn't calculated, may be lower.", "In r²SCAN+rVV10 a path between sites that is lower than the hop leads down into a rearranged structure, on the corrected potential. It wasn't counted as a hop, so the atom may well sink or react before it hops, and no rates are given.", "At the other site 1 an atom far from the adatom has moved by 0.5 Å, so its energy probably depends on the cell's size."]}, "run_times": ["r²SCAN+rVV10 relaxation of a clean slab (72 atoms): 146 s on 16 vCPUs (AMD EPYC).", "search for sites and paths on the learned potential PET-MAD-S v1.6.0 (73 atoms): 906 s on 8 vCPUs (Intel Xeon).", "r²SCAN+rVV10 single points that steer the search in the DFT code, 24 runs (73 atoms): 102 to 662 s each on 16 vCPUs (AMD EPYC, AMD EPYC 9755, Intel Xeon, Intel Xeon 6975P-C).", "search for sites and paths on the learned potential PET-MAD-S v1.6.0, corrected to the DFT points so far, 7 runs (73 atoms): 620 to 1,685 s each on 16 vCPUs (AMD EPYC, Intel Xeon).", "r²SCAN+rVV10 points that settle a minimum, and its search for lower states, in the DFT code, 5 runs (73 atoms): 396 to 1,245 s each on 16 vCPUs (AMD EPYC, Intel Xeon).", "r²SCAN+rVV10 points that settle a saddle, and its search for lower states, in the DFT code, 13 runs (73 atoms): 676 to 1,686 s each on 16 vCPUs (AMD EPYC, AMD EPYC 9755, Intel Xeon, Intel Xeon 6975P-C).", "search for sites and paths on the learned potential PET-MAD-S v1.6.0, corrected to the DFT points so far, 2 runs (73 atoms): 719 to 820 s each on 8 vCPUs (AMD EPYC, Intel Xeon).", "r²SCAN+rVV10 single point of a clean slab, with the search for lower states, in the DFT code (72 atoms): 189 s on 16 vCPUs (AMD EPYC).", "r²SCAN+rVV10 states of a free atom in the DFT code (1 atoms): 242 s on 8 vCPUs (AMD EPYC).", "r²SCAN+rVV10 single point of a clean slab, for its band edges, in the DFT code (72 atoms): 8 s on one H100.", "r²SCAN+rVV10 single points for the adatom's vibrations in the DFT code, 2 runs (73 atoms): 770 to 799 s each on 16 vCPUs (AMD EPYC 9755, Intel Xeon).", "rev-vdW-DF2 relaxation of a clean slab, 2 runs (72 atoms): 37 to 147 s each on 16 vCPUs (AMD EPYC).", "rev-vdW-DF2 single point of a clean slab, with the search for lower states, in the DFT code (72 atoms): 95 s on 16 vCPUs (AMD EPYC).", "rev-vdW-DF2 states of a free atom in the DFT code (1 atoms): 81 s on 8 vCPUs (AMD EPYC).", "rev-vdW-DF2 points that settle a saddle, and its search for lower states, in the DFT code, 4 runs (73 atoms): 288 to 748 s each on 16 vCPUs (AMD EPYC, Intel Xeon, Intel Xeon 6975P-C).", "rev-vdW-DF2 points that settle a minimum, and its search for lower states, in the DFT code (73 atoms): 768 s on 16 vCPUs (Intel Xeon).", "PBEsol relaxation of a clean slab, 2 runs (72 atoms): 24 to 127 s each on 16 vCPUs (AMD EPYC).", "PBEsol single point of a clean slab, with the search for lower states, in the DFT code (72 atoms): 81 s on 16 vCPUs (AMD EPYC).", "PBEsol states of a free atom in the DFT code (1 atoms): 33 s on 8 vCPUs (AMD EPYC).", "PBEsol points that settle a saddle, and its search for lower states, in the DFT code, 4 runs (73 atoms): 383 to 901 s each on 16 vCPUs (Intel Xeon, Intel Xeon 6975P-C).", "PBEsol points that settle a minimum, and its search for lower states, in the DFT code (73 atoms): 571 s on 16 vCPUs (Intel Xeon).", "HSE06+D3(BJ) single point of a clean slab, with the search for lower states, in the DFT code (72 atoms): 41 s on one H200.", "HSE06+D3(BJ) states of a free atom in the DFT code (1 atoms): 86 s on 8 vCPUs (AMD EPYC).", "HSE06+D3(BJ) single point of a clean slab, for its band edges, in the DFT code (72 atoms): 12 s on one H200.", "HSE06+D3(BJ) single points, with the search for lower states, in the DFT code (73 atoms): 5,379 s on 32 vCPUs (AMD EPYC 9755)."]}